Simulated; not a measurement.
{"formula": "YMg5", "space_group": "P-62m", "property": "Bader charges", "method": {"name": "r²SCAN, with Bader's analysis of an all-electron density by linearised augmented plane waves (LAPW), on the structure that was relaxed by PAW", "program": "The DFT code, after a first analysis in the DFT code", "known_error": "LAPW is used since a first analysis by PAW showed a very flat density between the atoms. There a small change of the density can create, remove or multiply the electrons outside the atoms, and the DFT code warns that even a small error or strain can change an atom's charge by over 1 e. We give no figure for LAPW's own error, and these values are for one functional, one volume and one k-mesh, and for its default basis. A larger basis can still change or remove a faint maximum."}, "notes": ["Sites are numbered by element in the order of the structure's list, and are given only where an element's atoms differ by 0.05 e or more.", "A Bader charge is not an oxidation state: in a salt it's usually smaller, and in an alloy it also counts how the atoms share the space.", "Our own script averages the atoms' charges, and gives any maximum of the density on a bond between two like atoms of a non-metal or metalloid to those atoms.", "Electrons between the atoms, as in an electride, count as an atom's unless the density has a maximum there."], "caution": "The crystal's structure or ground state is in some doubt; see the notes after the results.", "values": {"mean_charges_e": {"Y": 0.95, "Mg": -0.12}, "charges_of_unlike_sites_e": {"Mg1": 0.02, "Mg2": -0.22}, "mean_basin_volumes_Å3": {"Y": 24.9, "Mg": 23.7}, "electrons_outside_the_atoms_per_formula_unit": 0.34}, "structure": {"cell": {"a": 5.769, "c": 5.096}, "sites": [["Y", "1a", 0, 0, 0], ["Mg", "2c", "1/3", "2/3", 0], ["Mg", "3g", 0.382, 0, 0.5]], "relaxed_in": "r²SCAN", "starting_structure": "a calculated one from the Open Quantum Materials Database"}, "ground_state": {"method": "r²SCAN", "program": "dft", "energy_above_hull_meV_per_atom": 49, "magnetic_order": "none"}, "notes_on_the_results": {"notes": ["The density has maxima away from the nuclei, whose 0.34 electrons per formula unit belong to no atom.", "Those maxima are faint: on the way to a nearby nucleus the density falls by at most 0.11%. The charges of a formula unit's atoms add up to the electrons outside the atoms, and so depend on them too.", "Without the faint maxima, the charge of one of Mg's sites would be about 0.11 e lower, by a rough estimate that shares each maximum equally among its nearest atoms.", "No other run in this record confirms LAPW's figures.", "The basins leave out 2% of the cell, where the density is under 0.001 electrons per bohr³ or belongs to no atom.", "The remaining notes are on the crystal's structure and ground state.", "Another structure of this formula, one from Alexandria in space group Cmmm, lies 26 meV per atom below the crystal."]}, "run_times": {"this_property": ["r²SCAN single point with Bader charges (6 atoms, 810 k-points): 22 s on 4 vCPUs (Intel Xeon).", "r²SCAN all-electron LAPW single point with Bader charges (6 atoms, 810 k-points): 34 s on 4 vCPUs (Intel Xeon).", "Together these used 3.7 vCPU-minutes."]}}